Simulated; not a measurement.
{"formula": "GeSbSe2I", "space_group": "C2/m", "property": "relaxed structure and formation energy", "method": {"name": "r²SCAN+rVV10", "program": "dft"}, "notes": ["A learned potential took the relaxation's first steps, and DFT finished it. No distortion of lower symmetry was looked for, except any that an order of spins or orbitals brings, so the crystal may be unstable against one.", "The values with spin–orbit coupling rest on a further run, with no atom moved. All the others leave it out.", "The hull is built from a list of measured and predicted phases of these elements, in the same method. Most of those were relaxed by a learned potential and then loosely by DFT, which in a few left the potential's cell as it was.", "A label such as Ge1 counts that element's sites, in the structure's order.", "Our list of phases has no other structure of this formula, so none was compared.", "Without spin–orbit coupling, a narrow gap in r²SCAN+rVV10 of a compound of Sb, Te, Hg or Tl can be too wide as well as too narrow."], "caution": "Some of these results are doubtful; see the notes after them.", "values": {"formation_energy_eV_per_atom": -0.261, "energy_above_hull_meV_per_atom": 55, "cohesive_energy_eV_per_atom": 3.0, "band_gap_eV": 0.51, "gap_is_direct": false, "least_direct_gap_eV": 0.85, "density_g_per_cm3": 5.62, "volume_Å3_per_atom": 28.32, "magnetic_order": "none", "formation_energy_with_spin_orbit_eV_per_atom": -0.253, "band_gap_with_spin_orbit_eV": 0.45, "least_direct_gap_with_spin_orbit_eV": 0.75, "dimensions_of_bonding": 3, "is_polar": false, "nearest_neighbours_Å": {"Sb–Se": 2.65, "Ge–Se": 2.76, "Ge–I": 2.93}, "neighbours": {"Ge1": "6 Se (2 at 2.76 and 4 at 2.83 Å) [GeSe₆ octahedron, angles 86 to 94°]", "Ge2": "2 Se at 2.84 Å and 4 I at 2.93 Å [GeSe₂I₄ octahedron, angles 86 to 94°]", "Sb": "5 Se (1 at 2.65, 2 at 2.76 and 2 at 3.12 Å)", "Se1": "2 Sb at 2.76 Å and 2 Ge at 2.76 and 2.84 Å", "Se2": "3 Sb (1 at 2.65 and 2 at 3.12 Å) and 2 Ge at 2.83 Å", "I": "2 Ge at 2.93 Å (88° apart)"}, "shortest_distances_of_other_pairs_Å": {"Ge–Sb": 3.94}, "lowest_mixture_of_other_formulas": [{"formula": "SbSeI", "space_group": "Pnma", "share_of_atoms": 0.6, "formation_energy_eV_per_atom": -0.366, "structure_is_from": "the Materials Project"}, {"formula": "GeSe", "space_group": "R-3m", "share_of_atoms": 0.4, "formation_energy_eV_per_atom": -0.242, "structure_is_from": "Alexandria"}], "energy_above_that_mixture_meV_per_atom": 55}, "structure": {"cell": {"a": 13.358, "b": 4.062, "c": 10.439, "beta": 91.08}, "sites": [["Ge", "2a", 0, 0, 0], ["Ge", "2c", 0, 0, 0.5], ["Sb", "4i", 0.2922, 0, 0.1794], ["Se", "4i", 0.0769, 0, 0.756], ["Se", "4i", 0.359, 0, 0.9425], ["I", "4i", 0.3585, 0, 0.5867]], "relaxed_in": "r²SCAN+rVV10", "before_relaxation": {"source": "a calculated one, made by putting other elements into a structure from the Materials Project or the Crystallography Open Database and relaxing it with the learned potential PET-OMat", "space_group": "C2/m", "cell": {"a": 13.638, "b": 4.126, "c": 10.518, "beta": 91.68}, "sites": [["Ge", "2a", 0, 0, 0], ["Ge", "2c", 0, 0, 0.5], ["Sb", "4i", 0.2919, 0, 0.179], ["Se", "4i", 0.0796, 0, 0.7556], ["Se", "4i", 0.3586, 0, 0.9434], ["I", "4i", 0.3617, 0, 0.5885]]}}, "notes_on_the_results": {"notes": ["With a gap as narrow as this crystal's, r²SCAN+rVV10 can put the wrong valley lowest, as it does in Ge.", "Through its 6 Se, Ge1 shares edges with 2 Ge and 6 Sb, and corners with 2 Ge (Ge–Se–Ge 137°) and 4 Sb. Through its 2 Se and 4 I, Ge2 shares edges with 2 Ge, and corners with 2 Ge (Ge–Se–Ge 137°) and 4 Sb. Through its 5 Se, Sb shares edges with 3 Ge and 4 Sb, and corners with 4 Ge.", "The strongest bonds, judged by their lengths, form a three-dimensional network, which would be layers without the Sb–Se bonds of 3.12 Å or more.", "The formation energy is relative to diamond Ge, rhombohedral Sb, trigonal Se and solid I₂.", "The GeSe in the mixture lies 29 meV per atom below a measured form, which is in space group Pnma (COD 1528768).", "No moments survive from a start with parallel spins.", "The band gap is indirect, from a point near k = (0, 0.21, 0) to the zone-boundary point k = (1, 0, 0). The least direct gap lies at the zone-boundary point k = (1, 0, 0). Here k is in the reciprocal axes of the conventional cell."], "on_the_method": {"known_error": "On compounds with a large volume per atom in our tests, it missed measured formation enthalpies by 0.06 eV per atom and volumes by 1.7% on average. Its competing phases and elements may have used any of our builds. Put on one zero, their energies agreed within 0.13 meV per atom in nine of ten, but about one magnetic run in fifty ended in another state."}}, "run_times": {"relaxation_and_ground_state": ["r²SCAN+rVV10 single point (10 atoms, 40 k-points, spin-polarised): 10 s on 16 vCPUs (Intel Xeon).", "r²SCAN+rVV10 single point (10 atoms, 40 k-points): 7 s on 4 vCPUs (AMD EPYC 9R45).", "r²SCAN+rVV10 relaxation, 2 runs (10 atoms): 13 s (144 k-points, 2 steps) and 44 s (80 k-points, 9 steps) on 16 vCPUs (Intel Xeon).", "r²SCAN+rVV10 single point with band energies, 2 runs (10 atoms, 96 k-points): 17 s (bands at 10 k-points) and 28 s (bands at 132 k-points) on 4 vCPUs.", "r²SCAN+rVV10 single point with band energies, 2 runs (10 atoms, 96 k-points): 8 s (bands at 10 k-points) and 9 s (bands at 56 k-points) on 16 vCPUs (Intel Xeon).", "r²SCAN+rVV10+SOC single point with band energies (10 atoms, 40 k-points, bands at 11 k-points): 40 s on 4 vCPUs (Intel Xeon 6975P-C).", "Together these used 29 vCPU-minutes."]}}